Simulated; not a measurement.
{"formula": "SrCaMnTe3", "space_group": "Cmcm", "property": "dielectric response", "method": {"name": "r²SCAN+rVV10 finite displacements for the vibrations and the Born charges, by forces and Berry phases, and PBEsol+U (U = 3.9 eV on Mn) perturbation theory for the electronic permittivity, at 0 K, in its magnetic order and averaged over that order's domains", "program": "dft", "known_error": "In our tests on magnetic insulators, nearly all with a U, PBEsol's electronic permittivity on its own structures was typically 17% above the measured one (17 crystals, whose mean errors ran from 5 to 40%), and in CrN, where it stood in as it does here, both permittivities were about 35% above those of one measured film."}, "notes": ["The indices and the reflectance, at normal incidence, hold well below the gap and above the vibrations, and the polarisability is by Clausius and Mossotti's relation. A single permittivity is a mean over directions, and the single index and the reflectance follow from the mean electronic permittivity. The principal indices are listed lowest first, and the birefringence is their spread.", "Tensors have x along a and y in the plane of a and b, and a Born tensor is that of the atom at its site's listed position, with a row for each direction of the field. An element's sites are numbered in the structure's order.", "The listed frequencies are harmonic, at Γ and transverse, with each degenerate set given once. Stability away from Γ wasn't calculated.", "The values leave out spin–orbit coupling.", "The remaining notes are on the crystal's structure and ground state.", "Without a U, the gap in r²SCAN+rVV10 of a compound with moments on an open d shell can be several times too narrow.", "With spin–orbit coupling a gap in r²SCAN+rVV10 is usually too narrow, so it needn't be nearer the real one than the gap without.", "r²SCAN+rVV10 can choose the wrong magnetic order, or give one to a crystal that really has none."], "caution": "Some of these results are doubtful; see the notes after them.", "values": {"static_permittivity": 12.8, "electronic_permittivity": 7.11, "ionic_permittivity": 5.71, "refractive_index": 2.67, "principal_refractive_indices": [2.625, 2.684, 2.691], "birefringence": 0.066, "reflectance_below_the_gap": 0.207, "electronic_polarisability_Å3_per_formula_unit": 30.6, "static_permittivity_tensor": [[12.1, 0, 0], [0, 11.5, 0], [0, 0, 14.8]], "electronic_permittivity_tensor": [[7.24, 0, 0], [0, 6.89, 0], [0, 0, 7.2]], "born_charges_e": [{"site": "Sr", "mean": 2.73, "tensor": [[2.76, 0, 0], [0, 3.02, 0], [0, 0, 2.39]]}, {"site": "Ca", "mean": 2.12, "tensor": [[2.35, 0, 0], [0, 1.62, 0.4], [0, 0.52, 2.4]]}, {"site": "Mn", "mean": 1.52, "tensor": [[1.68, 0, 0], [0, 1.28, 0], [0, 0, 1.61]]}, {"site": "Te1", "mean": -2.17, "tensor": [[-2.69, 0, 0], [0, -2.06, 0], [0, 0, -1.76]]}, {"site": "Te2", "mean": -2.1, "tensor": [[-2.05, 0, 0], [0, -1.93, 0.09], [0, 0.07, -2.32]]}], "infrared_active_frequencies_cm-1": [30, 75, 76, 84, 90, 101, 102, 120, 160, 164, 166, 175, 177, 200, 211, 218], "permittivity_that_each_adds": [1.0, 0.01, 0.0, 0.07, 0.66, 0.84, 0.57, 0.39, 0.04, 0.94, 0.46, 0.1, 0.41, 0.13, 0.0, 0.1], "other_optical_frequencies_cm-1": [40, 49, 50, 57, 76, 80, 84, 92, 96, 108, 113, 116, 123, 164, 173, 199, 205], "highest_polar_longitudinal_frequency_cm-1": 226}, "structure": {"cell": {"a": 4.447, "b": 14.626, "c": 11.74}, "sites": [["Sr", "4c", 0, 0.2426, 0.25], ["Ca", "4a", 0, 0, 0], ["Mn", "4c", 0, 0.528, 0.25], ["Te", "4c", 0, 0.9175, 0.25], ["Te", "8f", 0, 0.3572, 0.5706]], "relaxed_in": "r²SCAN+rVV10", "starting_structure": "a calculated one from the Open Quantum Materials Database"}, "ground_state": {"method": "r²SCAN+rVV10", "program": "dft", "energy_above_hull_meV_per_atom": 44, "magnetic_order": "antiferromagnetic"}, "notes_on_the_results": {"notes": ["Those differ slightly, which adds to the error of any difference between the runs, and can by itself fail a check.", "Perturbation theory here doesn't take r²SCAN with spin, so the electronic permittivity is PBEsol+U's, on the same structure. HSE06 gave no electronic permittivity. The response to a field didn't converge with the k-points of our usual mesh, and no finer one was run. So PBEsol stood in for HSE06, with a U of 3.9 eV on Mn. In our tests PBEsol+U's value was 8 to 34% above HSE06's in seven magnets, and 81% in one with a narrow gap, so it doesn't compare well with another crystal's in HSE06.", "Of the 5.71 that the ions add to the mean permittivity, 1.00 comes from the vibration at 30 cm⁻¹ (kinetic energy 59% Te, 27% Sr and 11% Ca), 0.94 from that at 164 cm⁻¹ (78% Ca and 17% Te) and 0.84 from that at 101 cm⁻¹ (57% Sr and 42% Te). The polar vibrations' mean frequency, weighted by what each adds and taken over inverse squares, is 63 cm⁻¹.", "The lowest optical vibration's kinetic energy is 59% Te, 27% Sr and 11% Ca, and the highest one's 56% Mn, 25% Ca and 17% Te.", "The structure's symmetry forbids piezoelectricity.", "For comparison, the crystal was relaxed again and calculated wholly in PBEsol, with a U of 3.9 eV on Mn, without dispersion forces. Its volume there is 1.6% smaller. Its gap on the k-mesh is then 1.58 eV. That gives a mean electronic permittivity of 7.29 and a static one of 13.7, with the lowest vibration at 26 cm⁻¹. That relaxation, and any run in PBEsol with phonons or Berry phases, count in this record's times, but not in its values.", "A separate calculation in HSE06, on the structure that is given, and free to go on to a finer k-mesh, gave a mean electronic permittivity of 6.21.", "The remaining notes are on the crystal's structure and ground state.", "The ground state's band edges weren't searched for again with spin–orbit coupling, so its gap with that may be too wide."]}, "run_times": {"this_property": ["r²SCAN+rVV10 finite-difference Γ-point phonons with their ground state (24 atoms, 20 k-points, spin-polarised): 21 min on 16 vCPUs (Intel Xeon).", "r²SCAN+rVV10 single point with Berry-phase polarisation, 22 runs (24 atoms, 48 k-points, spin-polarised): 30 s to 2.9 min each on 16 vCPUs, summing to 24 min.", "HSE06 single point (24 atoms, 6 k-points, spin-polarised): 71 s on 16 vCPUs (AMD EPYC).", "HSE06 DFPT permittivity and Born charges with their ground state (24 atoms, 6 k-points, spin-polarised): 50 min on 32 vCPUs (Intel Xeon).", "PBEsol+U single point (24 atoms, 12 k-points, spin-polarised): 34 s on 4 vCPUs (AMD EPYC).", "PBEsol+U single point, 2 runs (24 atoms, 60 k-points, spin-polarised): 19 to 23 s each on 16 vCPUs (AMD EPYC).", "PBEsol+U single point with band energies, 6 runs (24 atoms, 60 k-points, spin-polarised): from 40 s to 1.9 min (both of those: bands at 20 k-points) on 16 vCPUs, summing to 7.8 min.", "PBEsol+U DFPT permittivity and Born charges with their ground state (24 atoms, 6 k-points, spin-polarised): 6.0 min on 16 vCPUs (Intel Xeon).", "PBEsol+U DFPT permittivity and Born charges with their ground state (24 atoms, 20 k-points, further k-points of its own for the field's response, spin-polarised): 5.8 min on 16 vCPUs (AMD EPYC).", "PBEsol+U relaxation (24 atoms, 12 k-points, spin-polarised, 5 steps): 17 s on 16 vCPUs (AMD EPYC).", "PBEsol+U DFPT Γ-point phonons, permittivity and Born charges with their ground state (24 atoms, 20 k-points, further k-points of its own for the field's response, spin-polarised): 9.1 min on 16 vCPUs (Intel Xeon).", "Together these used 47 vCPU-hours."]}}